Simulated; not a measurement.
{"formula": "YCo3ZnB", "space_group": "P6/mmm", "property": "magnetic moments under pressure", "method": {"name": "r²SCAN, from cells of slightly less and more volume with the shape and atoms relaxed, at 0 K", "program": "dft", "known_error": "In our tests of r²SCAN on three strongly magnetic metals, the net moment's fall with pressure was within 12% of the measured one in two of them, but three times too small in YFe₂, and in 29 crystals whose d ln m/d ln V was 1 or more, another meta-GGA found no magnetic order in half, and typically differed by a factor of two in the rest."}, "notes": ["The remaining notes are on the crystal's structure and ground state.", "r²SCAN puts the magnetic metals Cr, Fe and Co too low in energy beside many of their compounds, so one that has been made can seem unstable, most of all where that element is among its competing phases.", "r²SCAN can give a metal moments that are too large, or that the real one lacks, and can choose the wrong order."], "caution": "Some of these results are doubtful; see the notes after them.", "values": {"log_moment_slope_with_log_volume": 2.79, "hydrostatic_bulk_modulus_GPa": 143}, "structure": {"cell": {"a": 5.078, "c": 6.832}, "sites": [["Y", "1a", 0, 0, 0], ["Y", "1b", 0, 0, 0.5], ["Co", "6i", 0.5, 0, 0.2952], ["Zn", "2c", "1/3", "2/3", 0], ["B", "2d", "1/3", "2/3", 0.5]], "relaxed_in": "r²SCAN", "starting_structure": "a calculated one, made by putting other elements into a structure from the Materials Project or the Crystallography Open Database and relaxing it with the learned potential PET-OMat"}, "ground_state": {"method": "r²SCAN", "program": "dft", "energy_above_hull_meV_per_atom": 48, "magnetic_order": "ferromagnetic", "kind_of_order_is_decided_in_this_method": false}, "notes_on_the_results": {"notes": ["With 2% less and more volume (steps of 0.02 in ln V), and the shape and atoms relaxed, in the same magnetic order, the pressure changes by +2.93 and −2.77 GPa, which is a bulk modulus of 143 GPa. Each 1% of volume changes a by 0.33% and c by 0.33%.", "The integral of the spin density's size, which is 0.65 μB per atom, changes by −6.28% when squeezed and by +4.90% when stretched, so d ln m/d ln V is 2.79. The net moment changes by −0.142 and +0.089 μB per formula unit.", "Its elastic constants didn't settle whether the structure is mechanically stable, and these results are for it with its symmetry kept.", "The remaining notes are on the crystal's structure and ground state.", "The magnetic order is undecided, since the lowest states are too close to rank with confidence."]}, "run_times": {"this_property": ["r²SCAN relaxation in a fixed cell, 5 runs (12 atoms, 800 k-points, spin-polarised): from 13 s (1 step) to 44 s (3 steps) on 16 vCPUs, summing to 1.8 min."]}}